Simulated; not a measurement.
{"formula": "In3GaSn3", "space_group": "P-1", "property": "relaxed structure and formation energy", "method": {"name": "r²SCAN", "program": "dft", "known_error": "On alloys and other crystals with few anions or none in our tests, it missed measured formation enthalpies by 0.05 eV per atom and volumes by 1.5% on average. Its competing phases and elements may have used any of our builds. Put on one zero, their energies agreed within 0.13 meV per atom in nine of ten, but about one magnetic run in fifty ended in another state."}, "notes": ["The hull is built from a list of measured and predicted phases of these elements, in the same method. Most of those were relaxed by a learned potential and then loosely by DFT, which in a few left the potential's cell as it was.", "The states at the Fermi level are averaged over about 0.1 eV.", "A label such as In1 counts that element's sites, in the structure's order.", "The formation energy is relative to tetragonal In, α-Ga and grey Sn.", "Our list of phases has no other structure of this formula, so none was compared.", "r²SCAN puts grey tin, the reference for Sn, about 0.1 eV per atom too far below white tin, the metal (against the real difference in Mehl et al., arXiv:2010.07168). So a metal's formation energy can be about 0.1 eV too high for each Sn atom, as our fit to measured intermetallics also finds, with a wide scatter. That changes its energy above the hull only where elemental Sn is a competing phase."], "caution": "Some of these results are doubtful; see the notes after them.", "structure": {"cell": {"a": 6.694, "b": 6.954, "c": 8.802, "alpha": 91.87, "beta": 64.51, "gamma": 80.79}, "sites": [["In", "2i", -0.0084, 0.0043, 0.2322], ["In", "2i", 0.1373, 0.5765, 0.3242], ["In", "2i", 0.4526, 0.7177, 0.4542], ["Ga", "2i", 0.2908, 0.1443, 0.8929], ["Sn", "2i", 0.1455, 0.5696, 0.833], ["Sn", "2i", 0.2849, 0.1323, 0.3823], ["Sn", "2i", 0.4361, 0.7262, 0.9675]], "relaxed_in": "r²SCAN", "before_relaxation": {"source": "a calculated one from the Alexandria database", "space_group": "P-1", "cell": {"a": 6.777, "b": 7.281, "c": 8.557, "alpha": 85.54, "beta": 67.15, "gamma": 74.61}, "sites": [["In", "2i", 0.0369, 0.0283, 0.2399], ["In", "2i", 0.095, 0.5715, 0.3011], ["In", "2i", 0.387, 0.7059, 0.4506], ["Ga", "2i", 0.2519, 0.1275, 0.861], ["Sn", "2i", 0.1973, 0.5584, 0.8502], ["Sn", "2i", 0.3221, 0.1474, 0.4005], ["Sn", "2i", 0.4767, 0.7435, 0.9841]]}}, "values": {"formation_energy_eV_per_atom": 0.075, "energy_above_hull_meV_per_atom": 83, "cohesive_energy_eV_per_atom": 2.76, "band_gap_eV": 0.0, "states_at_fermi_level_per_eV_per_atom": 0.47, "unenhanced_sommerfeld_coefficient_mJ_per_K2_per_mol_of_atoms": 1.11, "density_g_per_cm3": 7.05, "volume_Å3_per_atom": 25.91, "magnetic_order": "none", "formation_energy_with_spin_orbit_eV_per_atom": 0.075, "band_gap_with_spin_orbit_eV": 0.0, "states_at_fermi_level_with_spin_orbit_per_eV_per_atom": 0.47, "dimensions_of_bonding": 3, "is_polar": false, "nearest_neighbours_Å": {"Ga–Sn": 2.84, "In–Ga": 2.86, "In–Sn": 2.99, "Sn–Sn": 2.99}, "neighbours": {"In1": "2 Ga at 2.86 and 3.09 Å, 4 Sn at 3.02 to 3.35 Å and 2 In at 3.22 and 3.31 Å", "In2": "5 Sn at 3.05 to 3.25 Å and 3 In (1 at 3.06, 1 at 3.17 and 1 at 3.22 Å)", "In3": "4 Sn at 2.99 to 3.38 Å, 3 In (1 at 3.06, 1 at 3.19 and 1 at 3.31 Å) and 1 Ga at 3.07 Å", "Ga": "5 Sn at 2.84 to 3.17 Å and 3 In (1 at 2.86, 1 at 3.07 and 1 at 3.09 Å)", "Sn1": "2 Sn at 2.99 and 3.04 Å, 4 In at 3.05 to 3.38 Å and 2 Ga at 3.10 and 3.17 Å", "Sn2": "6 In at 2.99 to 3.35 Å, 1 Ga at 3.11 Å and 1 Sn at 3.13 Å", "Sn3": "2 Ga at 2.84 and 3.10 Å, 3 Sn (1 at 2.99, 1 at 3.13 and 1 at 3.26 Å) and 3 In (1 at 3.15, 1 at 3.23 and 1 at 3.25 Å)"}, "lowest_mixture_of_other_formulas": [{"formula": "In", "space_group": "Cmce", "share_of_atoms": 0.429, "formation_energy_eV_per_atom": -0.019, "lies_below_the_elements_reference": true, "structure_is_by_analogy": true}, {"formula": "Sn", "share_of_atoms": 0.429}, {"formula": "Ga", "share_of_atoms": 0.143}], "energy_above_that_mixture_meV_per_atom": 83}, "notes_on_the_results": {"notes": ["DFT reaches this structure both by itself and after a learned potential has taken the relaxation's first steps. No distortion of lower symmetry was looked for, except any that an order of spins or orbitals brings, so the crystal may be unstable against one.", "The values with spin–orbit coupling rest on a further run, with no atom moved. All the others leave it out. The coupling's change in the states at the Fermi level is only rough, above all near a band's edge, since its tetrahedra aren't corrected for the bands' curvature.", "The crystal's relaxation moved far from the starting structure.", "No moments survive from a start with parallel spins."]}, "run_times": {"relaxation_and_ground_state": ["The learned potential PET-MAD, first guess at the structure, which DFT may not use (14 atoms): 16 s on 4 vCPUs (AMD EPYC).", "r²SCAN single point, 5 runs (14 atoms): from 9 s (96 k-points, spin-polarised, light settings) to 15 s (280 k-points) on 16 vCPUs, summing to 60 s.", "r²SCAN relaxation, 5 runs (14 atoms): from 16 s (48 k-points, 8 steps) to 82 s (280 k-points, 5 steps) on 16 vCPUs, summing to 3.5 min.", "r²SCAN single point with band energies (14 atoms, 144 k-points, bands at 364 k-points): 21 s on 16 vCPUs (AMD EPYC).", "r²SCAN single point with density of states (14 atoms, 60 k-points, 480-point k-mesh for the density of states): 23 s on 16 vCPUs (Intel Xeon).", "r²SCAN+SOC single point with density of states (14 atoms, 60 k-points, 480-point k-mesh for the density of states): 62 s on 16 vCPUs (AMD EPYC).", "Together these used 1.7 vCPU-hours."]}}